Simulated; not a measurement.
{"formula": "RhAs3", "space_group": "Im-3", "property": "the elastic constants, and the bulk, shear and Young's moduli", "method": {"name": "small strains, starting from the crystal as relaxed in rVV10", "program": "VASP 6.6.1", "run_in": "rVV10", "as_run": ["VASP strained the relaxed crystal, in rVV10."], "in_general": "The cell is strained slightly along each independent direction, its atoms are relaxed, and the elastic constants are read from the stresses, in the ground state's own method and magnetic order. The moduli are Hill's means for a dense polycrystal at 0 K. They say how a perfect crystal gives at first, and nothing of when it yields or breaks. Our DFT code, VASP or ABINIT gives the forces and stresses, and our own scripts fit the constants to them. Outside our DFT code they also relax the atoms, and they correct VASP's stress for its cutoff."}, "notes": ["VASP strained the relaxed crystal, in rVV10."], "structure": {"cell": {"a": 8.668}, "sites": [["Rh", "8c", 0.25, 0.25, 0.25], ["As", "24g", 0, 0.146, 0.3478]], "relaxed_in": "rVV10", "starting_structure": "a measured one from the Crystallography Open Database"}, "values": {"bulk_modulus_in_GPa": 107, "shear_modulus_in_GPa": 68, "Young's_modulus_in_GPa": 167}, "notes_on_the_results": {"notes": ["Elastic constants in GPa (atoms relaxed under strains of about 2%): C₁₁ = 204, C₁₂ = 58.0, C₄₄ = 64.2.", "A polycrystal, by Hill's mean: bulk modulus 107 GPa, shear modulus 67.6 GPa, Young's modulus 167 GPa, Poisson's ratio 0.24."]}, "run_times": {"this_calculation": ["The learned potential PET-OMat, finite-difference Hessian to precondition DFT's relaxation, 2 runs (16 atoms): 8 s each on 4 vCPUs (AMD EPYC).", "VASP, rVV10 relaxation in a fixed cell for the elastic constants, 2 runs (16 atoms, 8×8×8 k-mesh, 3 steps): 21 to 25 min each on 32 vCPUs.", "Together these used 25 vCPU-hours."]}}